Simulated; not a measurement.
{"property": "binding of a point defect to a dislocation", "host": "ZnO", "host_structure": "wurtzite", "dislocation": "threading edge (a-type) dislocation", "burgers_vector": "1/3⟨11-20⟩, 3.24 Å long", "line": "[0001]", "glide_plane": "{1-100}", "form": "8 ring (rings as seen along the line)", "defect": "interstitial H", "series": ["Interstitials at the threading edge (a-type) dislocation (8 ring) in ZnO, by defect", "Interstitial H at the dislocations of ZnO, by dislocation"], "definition": "The defect's energy in the perfect crystal less that at its best place found at the core, each over the same cell without it, so that a positive value means attraction. The defect is defined by the atoms added and removed, and may take any shape. The main value has the Fermi level at the middle of each method's own gap, and on each side the charge that HSE06 makes stable there, among those found. The cores' own bands keep their filling.", "cell": "A periodic cell of 680 atoms, 10.4 Å long along the line, has two straight dislocations of opposite sign. Each lies 18 Å from the nearest other, and the cell was strained to cancel its mean stress, except along the line. One dislocation takes the defect.", "method": "Plane-wave PAW DFT in our DFT code, at 0 K, with no vibrations or spin–orbit coupling. Every run has a cutoff of 330 eV (the middle of its fade, and below the program's default for many elements) and Gaussian smearing of 0.01 eV. r²SCAN relaxed the structures, at its own lattice. The values in HSE06 and a dielectric-dependent r²SCAN hybrid (23.0% exact exchange, which is 1/ε∞ in r²SCAN) are single points on those. Each supercell's energy follows our DFT code's search for lower electronic states, magnetic ones included. The reference is a perfect supercell of 672 atoms with the same length along the line. Forces are under 0.02 eV/Å, at the k-point (¼, ¼, ¼). Charged cells have Kumagai and Oba's correction, with r²SCAN's static permittivity (a mean of 9.1), and the two cells are aligned by the potential at the atoms farthest from the cores. A charge counts only where our own test finds its carriers bound to the defect, and not spread through the cell or along a core. A carrier that only a hybrid's own relaxation would trap is missed.", "search": "At the core the learned potential PET-MAD made 96 relaxations, from unlike hollows and other places and from random leaps. At each charge of the main search another learned potential relaxed 76 starts. DFT relaxed 9 structures: the lowest of those, and at other charges its own lowest. The perfect crystal was searched likewise, with 10 in DFT.", "known_errors": "This kind of calculation missed its small check against measurements. In Si, r²SCAN binds neutral O 44% and neutral B 90% more strongly than measured, and neutral Au 53% more weakly, though measurements average over sites. A weaker check of sites, mostly against images of nitride alloys, passed with 9 of 10: in eight cases in GaN, AlN and diamond (four from one experiment) r²SCAN puts the solute on the observed side of the core, as its size alone would, and in GaN it picks the dislocation that gathers more Al, but not the one that gathers more Mg. Binding energies in other hosts, and the charge levels, are unchecked. In 15 repeats, a cell with 1.8 times the atoms changed r²SCAN's binding by 0.025 eV (3%) on average, and by up to 0.08 eV (20%) for a charged dopant in GaAs. In 5, a longer line changed it by 0.016 eV (1%) on average. In 29 random cases, two searches from different seeds, one twice as wide and neither with exchanges of atoms, gave main values within 0.05 eV in 25. For a vacancy and an interstitial in SiC they differed by 0.6 and 0.7 eV (19 and 66%). In 6 cases the energy at some charge differed by over 0.1 eV, so the other charges and the levels are less sure. On 67 bindings in 14 semiconductors, r²SCAN in VASP differed by 0.024 eV (2%) on average, and at most by 0.18 eV (43%), for Cu in InP. That leaves out five in which VASP ended in another spin state, and those in which it gave no value. In 58 tests of r²SCAN, PBEsol and RPBE on small cells, these settings gave forces within 0.5% of those at 600 eV with the default cores.", "charge": {"at_the_core": 1, "in_the_perfect_crystal": 1}, "binding_energy_eV": {"r²SCAN": 1.21, "HSE06": 1.29, "dielectric-dependent r²SCAN hybrid": 1.32}, "agreement": "All find attraction. They span 0.11 eV, or 9% of their mean size.", "by_charge": {"+3": {"r²SCAN at the core": "leaves holes in a band", "r²SCAN in the perfect crystal": "leaves holes in a band"}, "+1": {"r²SCAN at the core": "1 O at 0.98 Å, 0.0 μB", "r²SCAN in the perfect crystal": "1 O at 0.96 Å, 0.0 μB", "binding_eV": {"r²SCAN": 1.21, "HSE06": 1.29}}, "0": {"r²SCAN at the core": "leaves electrons in a band", "r²SCAN in the perfect crystal": "leaves electrons in a band"}, "−1": {"r²SCAN at the core": "leaves electrons in a band", "r²SCAN in the perfect crystal": "leaves electrons in a band"}}, "charge_levels": {"about": "Transitions between the charges that count, in eV above the perfect crystal's valence edge, so with no shallow, hydrogen-like ones. HSE06 has only the charges that r²SCAN makes stable in or near its gap, at the core or in the crystal. The core's are given only within the window in which the clean core stays neutral, as judged by the clean array's bands and by opening or forming a bond to trap two carriers, with like trials of one.", "r²SCAN": {"crystal's_gap": 1.26, "in_the_perfect_crystal": "none found", "window": [0.18, 1.19], "at_the_core": "none found", "binding_eV_with_the_Fermi_level_at_the_window's_ends": [1.21, 1.21]}, "HSE06": {"crystal's_gap": 2.54, "in_the_perfect_crystal": "none found", "window": [0.21, 2.45], "at_the_core": "none found", "binding_eV_with_the_Fermi_level_at_the_window's_ends": [1.29, 1.29]}}, "by_place": {"about": "r²SCAN's binding at each unlike place that it relaxed, with the charge +1 there and in the perfect crystal. It leaves out 1 where the defect didn't hold that charge or the other dislocation changed, which may be lower.", "columns": ["x from the core's middle (Å)", "y", "the clean site's volume (% over the crystal's)", "nearest atoms", "binding (eV)"], "rows": [[-0.2, 0.6, 1.0, "1 O at 0.98 Å", 1.21], [3.1, 1.9, 1.4, "1 O at 0.99 Å", 1.16], [-0.2, 1.6, 3.0, "1 O at 1.00 Å", 1.03]]}, "structures_in_r²SCAN": {"about": "Of the main states. Atoms are given in Å from the guest, with z along the line, and at the core y normal to {1-100}. The crystal's nearest neighbours are 1.97 Å apart. An interstitial's clean site is the six nearest atoms of the clean cell. A Löwdin charge depends on its basis, and suits only a comparison of the two places.", "clean_core": {"period_ang": 5.21, "in_5.21_ang_of_line": {"rings_of_3_4_5_or_7_atoms": {}, "atoms_without_their_four_usual_neighbours": {"O bonded to 3 Zn": 1, "Zn bonded to 3 O": 1}}, "shortest_and_longest_bonds_ang": {"Zn–O": [1.86, 2.1]}, "least_and_greatest_bond_angle_deg": [86, 135]}, "at_the_core": {"ang_from_the_core's_middle": 0.7, "side": "away from the extra half-plane (stretched)", "clean_site's_Voronoi_volume_percent_over_the_crystal's": 1.0, "electron's_potential_energy_at_the_clean_site_over_the_far_atoms'_eV": -0.09, "nearest_atoms": "1 O at 0.98 Å", "host_atoms_that_moved_over_0.3_bonds": 0, "Lowdin_charge_e": 0.34, "moment_added_to_the_cell_muB": 0.0, "charge_correction_eV": 0.05, "atoms": ["H 0.00 0.00 0.00", "O 0.02 -0.94 -0.28", "O -0.03 1.78 0.09", "Zn 1.97 1.14 0.66", "Zn -2.03 1.19 0.66", "Zn 0.15 -0.84 -2.32", "Zn -1.48 -1.95 0.57", "Zn 1.52 -1.98 0.55", "Zn -0.13 1.93 -1.95", "O -2.72 -0.57 0.00", "O 2.75 -0.59 -0.01", "O 1.38 0.74 -2.63", "Zn -2.70 -0.61 -1.97", "O 1.83 1.09 2.65", "O -1.93 1.15 -2.59", "O -1.90 1.15 2.64", "Zn 2.76 -0.68 -1.97", "O -1.43 -1.93 2.52", "O 1.48 -1.98 2.50"]}, "in_the_perfect_crystal": {"nearest_atoms": "1 O at 0.96 Å", "host_atoms_that_moved_over_0.3_bonds": 1, "Lowdin_charge_e": 0.33, "moment_added_to_the_cell_muB": 0.0, "charge_correction_eV": 0.06, "atoms": ["H 0.00 0.00 0.00", "O 0.01 0.00 0.96", "Zn 0.01 0.00 -2.09", "Zn -1.72 1.00 1.45", "Zn 0.01 -2.00 1.45", "Zn 1.74 1.00 1.44", "O -1.64 0.95 -1.94", "O 0.01 -1.91 -1.94", "O 1.66 0.95 -1.94", "O -3.22 0.00 0.71", "O -1.61 2.79 0.71", "O -1.60 -2.80 0.71", "O 1.63 2.79 0.71", "O 1.62 -2.80 0.71", "O 3.24 0.00 0.71", "Zn -3.24 0.00 -1.27", "Zn -1.61 2.81 -1.27", "Zn -1.62 -2.82 -1.27", "Zn 1.63 2.81 -1.27", "Zn 1.64 -2.82 -1.27", "Zn 3.26 0.00 -1.27"]}}, "run_times": ["r²SCAN relaxation of the host alone in the dipole's cell, with a search for lower electronic states, in our DFT code (680 atoms): 58 s on one H100.", "a search of a defect's sites and shapes, with the learned potential PET-MAD, 2 runs (672 to 680 atoms): 422 to 472 s each on 16 vCPUs (Intel Xeon).", "r²SCAN relaxation of the defect in the dipole's cell, with a search for lower electronic states, in our DFT code, 9 runs (681 atoms): 42 to 80 s each on one H100.", "relaxations with a learned potential, and not DFT, 8 runs (673 to 681 atoms): 14 to 54 s each on one shared H100.", "r²SCAN relaxation of the host after the guest has left, in the dipole's cell, with a search for lower electronic states, in our DFT code (680 atoms): 46 s on one H100.", "HSE06 single point of the defect in the dipole's cell, with a search for lower electronic states, in our DFT code (681 atoms): 89 s on one H100.", "HSE06 single point of the host alone in the dipole's cell, with a search for lower electronic states, in our DFT code (680 atoms): 89 s on one H100.", "r²SCAN relaxation of carriers that the clean core traps, in the dipole's cell, with a search for lower electronic states, in our DFT code, 9 runs (680 atoms): 41 to 124 s each on one H100.", "dielectric-dependent r²SCAN hybrid single point of the defect in the dipole's cell, with a search for lower electronic states, in our DFT code (681 atoms): 115 s on one H100.", "dielectric-dependent r²SCAN hybrid single point of the host alone in the dipole's cell, with a search for lower electronic states, in our DFT code (680 atoms): 114 s on one H100.", "r²SCAN relaxation of the host alone in the perfect supercell, with a search for lower electronic states, in our DFT code (672 atoms): 620 s on 32 vCPUs (AMD EPYC).", "r²SCAN relaxation of the defect in the perfect supercell, with a search for lower electronic states, in our DFT code, 10 runs (673 atoms): 38 to 51 s each on one H100.", "HSE06 single point of the defect in the perfect supercell, with a search for lower electronic states, in our DFT code (673 atoms): 85 s on one H100.", "HSE06 single point of the host alone in the perfect supercell, with a search for lower electronic states, in our DFT code (672 atoms): 86 s on one H200.", "dielectric-dependent r²SCAN hybrid single point of the defect in the perfect supercell, with a search for lower electronic states, in our DFT code (673 atoms): 108 s on one H100.", "dielectric-dependent r²SCAN hybrid single point of the host alone in the perfect supercell, with a search for lower electronic states, in our DFT code (672 atoms): 106 s on one H200."]}